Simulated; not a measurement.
{"formula": "WMoTeSe2S", "space_group": "P3m1", "property": "band gap", "method": {"name": "HSE06, without phonons or spin–orbit coupling, but for the values that name the coupling", "program": "dft", "known_error": "In our tests HSE06 closed several narrow gaps, of up to 0.3 eV, and an optical one of 0.75 eV. A zero can also be false where the real crystal has a lower symmetry."}, "notes": ["The calculation keeps the crystal's symmetry, so it could miss a gap that needs orbitals or charges to order, or atoms to pair."], "caution": "The crystal's structure or ground state is in some doubt; see the notes after the results.", "structure": {"cell": {"a": 3.324, "c": 26.468}, "sites": [["W", "1a", 0, 0, 0], ["W", "1b", "1/3", "2/3", 0.2622], ["Mo", "1a", 0, 0, 0.5145], ["Mo", "1b", "1/3", "2/3", 0.7528], ["Te", "1a", 0, 0, 0.1908], ["Te", "1a", 0, 0, 0.3337], ["Se", "1a", 0, 0, 0.6905], ["Se", "1a", 0, 0, 0.8152], ["Se", "1b", "1/3", "2/3", 0.0626], ["Se", "1b", "1/3", "2/3", 0.9374], ["S", "1b", "1/3", "2/3", 0.4575], ["S", "1b", "1/3", "2/3", 0.5716]], "relaxed_in": "r²SCAN+rVV10", "starting_structure": "a calculated one from the Alexandria database"}, "values": {"band_gap_eV": 0.0, "band_gap_with_spin_orbit_eV": 0.0}, "ground_state": {"method": "r²SCAN+rVV10", "program": "dft", "energy_above_hull_meV_per_atom": 80, "band_gap_eV": 0.0, "band_gap_with_spin_orbit_eV": 0.0, "magnetic_order": "none"}, "notes_on_the_results": {"notes": ["The valence and conduction bands overlap, by at least 0.07 eV.", "When HSE06 is made self-consistent with spin–orbit coupling, any gap is still under 0.05 eV.", "The remaining notes are on the crystal's structure and ground state.", "The crystal's relaxation moved far from the starting structure.", "Another structure of this formula, one from the Materials Project in space group P3m1 too but with its atoms arranged differently, lies 34 meV per atom below the crystal.", "The ground state's bands, in r²SCAN+rVV10, touch or overlap only slightly, and that functional can close a real gap."]}, "run_times": {"this_property": ["HSE06 single point with band energies (12 atoms, 64 k-points, bands at 4 k-points): 43 s on 16 vCPUs (AMD EPYC).", "HSE06 single point (12 atoms, 64 k-points): 29 s on 16 vCPUs (AMD EPYC).", "HSE06+SOC single point with band energies (12 atoms, 64 k-points, bands at 1 k-point): 3.3 min on 32 vCPUs (AMD EPYC).", "Together these used 2.1 vCPU-hours."]}}